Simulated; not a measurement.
{"formula": "Sr2CaP2", "space_group": "Cmc2_1", "property": "Seebeck coefficient against doping and temperature", "of": {"carriers": "holes"}, "method": {"name": "Boltzmann equation at a constant relaxation time, on HSE06's bands with spin–orbit coupling, as our own script fitted them to its levels and r²SCAN's", "program": "The DFT code and BoltzTraP2 26.3.1", "known_error": "In our only tests with gaps over 1 eV in r²SCAN, on three oxides and TiCoSb, whose gaps reach 2.2 eV, it fell short of all 14 measured coefficients, typically by a third. Our checks add no k-points between the lines that a note describes, so a value can occasionally be off by several times what they show, above all where many bands cross near an edge, as in a supercell."}, "notes": ["Each mass is that of one parabolic band with as many holes and the same conductivity or Seebeck coefficient.", "The values without an axis are for grains of all orientations side by side.", "While one sign of carrier conducts, the coefficient depends on how the relaxation time changes with energy, and not on its length. The second set of values has scattering in proportion to the density of states, which in doped crystals missed measurements by more, nearly always falling short, and sometimes had the wrong sign.", "The highest power factor is sought among the dopings of 10¹⁷ to 10²¹ per cm³ that give the coefficient the carriers' own sign, and leave the Fermi level within 0.5 eV of the gap.", "Doping only moves the Fermi level in the static crystal's bands, which is crude at 10²¹ per cm³. Phonon drag and polarons are left out, and whether the crystal can be so doped or so heated isn't calculated.", "The remaining notes are on the crystal's structure and ground state.", "The gap in r²SCAN+rVV10 is typically 20 to 30% too narrow, by our tests."], "values": {"net_doping_per_cm3": [1e+18, 1e+19, 1e+20, 1e+21], "seebeck_coefficient_microvolt_per_K": {"300 K": [522, 328, 155, 42], "600 K": [630, 432, 242, 84], "900 K": [690, 492, 297, 123]}, "seebeck_coefficient_with_scattering_by_density_of_states_microvolt_per_K": {"300 K": [441, 247, 85, 1], "600 K": [550, 353, 166, 20], "900 K": [615, 417, 223, 50]}, "seebeck_coefficient_by_axis_microvolt_per_K": {"a": {"300 K": [516, 321, 150, 39], "600 K": [624, 427, 237, 82], "900 K": [687, 489, 294, 121]}, "b": {"300 K": [516, 321, 148, 58], "600 K": [639, 442, 254, 119], "900 K": [719, 521, 328, 164]}, "c": {"300 K": [558, 362, 179, 45], "600 K": [646, 448, 253, 77], "900 K": [691, 493, 296, 108]}}, "conductivity_over_relaxation_time_1e18_per_ohm_m_s": {"300 K": [0.038, 0.37, 3.3, 20], "600 K": [0.027, 0.27, 2.5, 17], "900 K": [0.019, 0.19, 1.8, 13]}, "conductivity_over_relaxation_time_by_axis_1e18_per_ohm_m_s": {"a": {"300 K": [0.085, 0.84, 7.1, 40], "600 K": [0.058, 0.57, 5.3, 34], "900 K": [0.04, 0.4, 3.8, 27]}, "b": {"300 K": [0.0094, 0.092, 0.79, 5.0], "600 K": [0.0066, 0.065, 0.61, 4.6], "900 K": [0.0051, 0.051, 0.5, 4.1]}, "c": {"300 K": [0.018, 0.18, 1.9, 14], "600 K": [0.016, 0.16, 1.5, 11], "900 K": [0.012, 0.12, 1.1, 8.4]}}, "fermi_level_below_the_valence_band_top_eV": {"300 K": [-0.09, -0.03, 0.05, 0.2], "600 K": [-0.25, -0.13, -0.01, 0.17], "900 K": [-0.45, -0.27, -0.08, 0.13]}, "conductivity_mass_in_electron_masses": {"300 K": [0.75, 0.76, 0.86, 1.4], "600 K": [1.1, 1.1, 1.1, 1.7], "900 K": [1.5, 1.5, 1.5, 2.1]}, "seebeck_mass_in_electron_masses": {"300 K": [1.3, 1.3, 1.4, 1.4], "600 K": [1.4, 1.4, 1.5, 1.5], "900 K": [1.5, 1.5, 1.5, 1.6]}, "highest_power_factor_over_relaxation_time_1e10_W_per_m_K2_s": {"300 K": 7.9, "600 K": 17, "900 K": 23}, "doping_at_that_power_factor_per_cm3": {"300 K": 1e+20, "600 K": 3e+20, "900 K": 5e+20}, "seebeck_coefficient_at_that_power_factor_microvolt_per_K": {"300 K": 141, "600 K": 164, "900 K": 176}, "gap_of_these_bands_eV": 2.11}, "structure": {"cell": {"a": 4.49, "b": 17.116, "c": 7.728}, "sites": [["Sr", "4a", 0, 0.0436, 0], ["Sr", "4a", 0, 0.2034, 0.3419], ["Ca", "4a", 0, 0.4033, 0.1477], ["P", "4a", 0, 0.1792, 0.7453], ["P", "4a", 0, 0.4407, 0.7902]], "relaxed_in": "r²SCAN+rVV10", "starting_structure": "a calculated one, made by putting other elements into a structure from the Materials Project or the Crystallography Open Database and relaxing it with the learned potential PET-OMat"}, "ground_state": {"method": "r²SCAN+rVV10", "program": "dft", "energy_above_hull_meV_per_atom": 23, "magnetic_order": "none"}, "notes_on_the_results": {"notes": ["The bands are r²SCAN's, corrected by a fit to HSE06's own levels at 54 k-points. Near the edges the fit misses a point that is left out of it by about 13 meV, on average.", "The bands have a gap of 2.11 eV, against a gap of 1.73 eV in r²SCAN with spin–orbit coupling.", "Within 0.3 eV of their top, the valence bands have maxima at the zone-boundary point k = (0, 1, 0) (one valley), at Γ (one valley, 0.04 eV lower), at a point near k = (0.01, 0.3, 0) (2 valleys, 0.11 eV lower) and at the zone-boundary point k = (0, 1, 0.5) (one valley, in one spin–orbit branch, 0.29 eV lower). Here k is in the reciprocal axes of the conventional cell. Valleys with a barrier of under 15 meV between them count as one. Where the coupling parts the spins, a valley that is named for a point may lie beside it. Where two bands cross, the interpolation can make the crossing look like a valley.", "The sums count the calculated bands' states within 1.2 eV of the band edges, with BoltzTraP2's limit on the Fermi function's argument (fd._FD_XMAX) set to 60. For the second set, our script finds the mean squared velocity at each energy in bins of 0.005 meV, on up to eight randomly shifted k-meshes.", "BoltzTraP2 interpolated the bands from 311 k-points that symmetry leaves distinct, and misses further points near the edges by about 1 meV. The crystal's lattice planes lie up to 8.6 Å apart, so each k-point near a band edge was put on a line of 16 across the zone, at right angles to those planes. As a check, the sums were repeated with lines of half as many, and with a Fourier series that is smoother from one line to the next, each time with other random shifts. That changes the given tables of Seebeck coefficients and conductivities by 2% or less, with a coefficient's size taken as at least 86 μV/K and at most 500."]}, "run_times": {"this_property": ["r²SCAN single point, 2 runs (10 atoms): 10 s (45 k-points) and 18 s (160 k-points) on 4 vCPUs (AMD EPYC).", "r²SCAN single point with band energies, 3 runs (10 atoms, 45 k-points): from 12 s (bands at 14 k-points) to 29 s (bands at 62 k-points) on 4 vCPUs (AMD EPYC), summing to 53 s.", "r²SCAN+SOC single point with band energies, 6 runs (10 atoms, 45 k-points): from 16 s (bands at 12 k-points) to 41 s (bands at 37 k-points) on 16 vCPUs, summing to 2.5 min.", "Gaussian-process model of a hybrid's correction to the bands, 4 runs: 1 to 3 s each on 4 vCPUs (AMD EPYC), summing to 7 s.", "HSE06+SOC single point with band energies, 3 runs (10 atoms, 36 k-points, light settings): from 3.7 min (bands at 12 k-points) to 5.5 min (bands at 18 k-points) on 16 vCPUs (Intel Xeon), summing to 13 min.", "r²SCAN+SOC single point with band energies, 2 runs (10 atoms, 45 k-points): 52 s (bands at 97 k-points) and 58 s (bands at 98 k-points) on 16 vCPUs (Intel Xeon).", "BoltzTraP2, band interpolation and Boltzmann transport, 3 runs (10 atoms, 26 bands): from 28 s (311 irreducible k-points) to 31 s (207 irreducible k-points) on 4 vCPUs (AMD EPYC), summing to 89 s.", "BoltzTraP2, band interpolation and search for valleys (10 atoms, 26 bands, 122 irreducible k-points): 4 s on 4 vCPUs (AMD EPYC).", "Together these used 4.9 vCPU-hours."]}}